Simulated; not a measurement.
{"formula": "Sr2AuO2F", "space_group": "R-3m", "property": "Mössbauer parameters", "of": {"nucleus": "197Au"}, "method": {"name": "r²SCAN", "program": "dft", "known_error": "Those of linear gold(I) were 11 to 38% too small, and those of square-planar gold(III) up to 1.9 mm/s off, most of all where the measured one is near zero."}, "notes": ["Spin–orbit coupling is left out, which can move the gradients at and beside Au. In our tests it moved some heavy elements' by next to nothing, and Bi's in Bi₂Se₃ by over half.", "The line was fitted to shifts from −1.47 to +2.45 mm/s, so one outside that range may be further off.", "The remaining notes are on the crystal's structure and ground state.", "In our tests on compounds of Rh, Ir, Pd, Pt or Au with oxygen or a halogen, the gap in r²SCAN was typically 30 to 50% narrower than HSE06's, which may itself be too wide.", "With spin–orbit coupling a gap in r²SCAN is usually too narrow, so it needn't be nearer the real one than the gap without."], "values": {"sites": {"Au": {"isomer_shift_mm_per_s": null, "quadrupole_splitting_mm_per_s": -5.11, "Vzz_1e21_V_per_m2": -48.2, "asymmetry": 0, "Vzz_axis": "along c (towards a neighbouring O)"}}}, "structure": {"cell": {"a": 3.995, "c": 24.857}, "sites": [["Sr", "6c", 0, 0, 0.2292], ["Au", "3a", 0, 0, 0], ["O", "6c", 0, 0, 0.0807], ["F", "3b", 0, 0, 0.5]], "relaxed_in": "r²SCAN", "starting_structure": "a guess, made by putting other elements into a structure that a learned potential had relaxed, and scaling its cell"}, "ground_state": {"method": "r²SCAN", "program": "dft", "energy_above_hull_meV_per_atom": 84, "magnetic_order": "none"}, "notes_on_the_results": {"notes": ["The parameters are for atoms at rest. Velocities are for the γ ray of 77.3 keV. The splitting has the sign of eQVzz, for the ground level's tabulated quadrupole moment Q of +547 mb (Stone, IAEA, INDC(NDS)-0833, 2021).", "At Au the isomer shift comes out as +3.07 mm/s.", "By Löwdin's projections in the DFT code, Au's d orbitals hold 9.49 electrons, and dxy + dx²−y² − (dxz + dyz)/2 − dz² is +0.42, with z along the axis of Vzz. These counts move charge from anions to cations, so they compare only between sites with like neighbours, and to about 0.03 electron. A positive imbalance makes Vzz more positive, but uneven p orbitals, which aren't counted, often outweigh it.", "The isomer shift is against a source in Pt, from the density at the nucleus by a straight line that is fitted to the measured shifts of 12 sites. It misses those by nearly a fifth of their range, so the shift isn't given as a value."]}, "run_times": {"this_property": ["r²SCAN single point with electric field gradients (6 atoms, 392 k-points): 10 s on 4 vCPUs (Intel Xeon).", "r²SCAN single point (6 atoms, 392 k-points): 7 s on 4 vCPUs (AMD EPYC).", "Together these used 68 vCPU-seconds."]}}